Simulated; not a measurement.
{"formula": "Tl3Mg2PaS6", "space_group": "C2/m", "property": "band gap", "method": {"name": "HSE06, without phonons or spin–orbit coupling, but for the values that name the coupling", "program": "dft", "known_error": "In our three tests on gaps that end in an empty f level, HSE06 without spin–orbit coupling lay 0 to 1.1 eV above the measured optical gap."}, "notes": ["The change that spin–orbit coupling makes to the gap is from HSE06 made self-consistent with it.", "Coordinates of k are in the reciprocal axes of the conventional cell.", "The remaining notes are on the crystal's structure and ground state.", "Few compounds of Pa have been made, so a missing competing phase is likelier than usual."], "values": {"band_gap_eV": 2.08, "gap_type": "indirect", "valence_top_at": "zone-boundary point k = (0, 0, 0.5)", "conduction_bottom_at": "zone-boundary point k = (0.5, 0.5, −0.5)", "least_direct_gap_eV": 2.5, "least_direct_gap_at": "zone-boundary point k = (0, 0, 0.5)", "band_gap_with_spin_orbit_eV": 1.95, "least_direct_gap_with_spin_orbit_eV": 2.35}, "structure": {"cell": {"a": 6.679, "b": 11.573, "c": 7.853, "beta": 106.41}, "sites": [["Tl", "2a", 0, 0, 0], ["Tl", "4g", 0, 0.332, 0], ["Mg", "4h", 0, 0.1666, 0.5], ["Pa", "2d", 0, 0.5, 0.5], ["S", "4i", 0.2317, 0, 0.6931], ["S", "8j", 0.2304, 0.3337, 0.6917]], "relaxed_in": "r²SCAN", "starting_structure": "a calculated one from the Alexandria database"}, "ground_state": {"method": "r²SCAN", "program": "dft", "energy_above_hull_meV_per_atom": 0, "band_gap_eV": 1.68, "band_gap_with_spin_orbit_eV": 1.54, "magnetic_order": "none"}, "run_times": {"this_property": ["HSE06 single point with band energies, 2 runs (12 atoms): 47 s (18 k-points, bands at 1 k-point) and 95 s (36 k-points, bands at 3 k-points) on 16 vCPUs (AMD EPYC).", "HSE06+SOC single point with band energies (12 atoms, 18 k-points, bands at 1 k-point): 5.8 min on 16 vCPUs (AMD EPYC).", "Together these used 2.2 vCPU-hours."]}}